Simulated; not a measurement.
{"formula": "Cu3SbSe4", "space_group": "I-42m", "property": "vacancy", "of": {"defect": "Se vacancy", "charge": 0}, "method": {"name": "r²SCAN supercell, relaxed in a fixed cell", "program": "dft", "known_error": "In 25 pure metals the vacancy's energy was 0.3 eV from the measured one on average and up to 1.1 eV off; no alloy or metallic compound was checked, and of magnetic compounds only two oxides, whose O vacancies were 0.3 and 0.9 eV too high."}, "notes": ["It is in a supercell of 48 atoms that repeats every 10.6 Å.", "In the compound the chemical potential of Se is at most its element's, and wherever it is lower, the vacancy costs less by as much.", "The values leave out spin–orbit coupling.", "The remaining notes are on the crystal's structure and ground state.", "r²SCAN puts Cu's and Ag's filled d levels too high, so such a compound's gap is typically 0.6 to 1.1 eV too narrow, and can close."], "caution": "The crystal's structure or ground state is in some doubt; see the notes after the results.", "structure": {"cell": {"a": 5.665, "c": 11.284}, "sites": [["Cu", "2a", 0, 0, 0], ["Cu", "4d", 0, 0.5, 0.25], ["Sb", "2b", 0, 0, 0.5], ["Se", "8i", 0.2343, 0.2343, 0.1336]], "relaxed_in": "r²SCAN", "starting_structure": "a measured one from the Crystallography Open Database"}, "values": {"formation_energy_with_its_atom_put_in_its_element_eV": 1.05, "the_same_with_no_atom_moved_eV": 2.07, "element_as": "trigonal Se (space group P3_121)", "change_of_net_moment_muB": 0.0}, "ground_state": {"method": "r²SCAN", "program": "dft", "energy_above_hull_meV_per_atom": 0, "magnetic_order": "none"}, "notes_on_the_results": {"notes": ["Relaxing moves the nearest atoms: 3 Cu by 0.60 Å outwards on average; 1 Sb by 0.36 Å inwards. The distances that shorten by 0.4 Å or more, to under 3.6 Å, are 3 Cu–Sb from 4.00 to 3.53 Å and 6 Cu–Cu from 4.00 to 3.53 Å.", "A learned potential (PET-OMat) gave DFT its first guess, and found no other low minimum by pushing the atoms around this vacancy. From the undistorted crystal, DFT reached the same energy.", "The remaining notes are on the crystal's structure and ground state.", "Learned potentials relaxed some other structures of this formula and put them higher, and DFT didn't calculate them, so one may still be lower."]}, "run_times": {"this_property": ["The learned potential PET-OMat, relaxations of a supercell with a vacancy (47 atoms, 1 defect position): 48 s on 16 vCPUs (AMD EPYC).", "r²SCAN relaxation in a fixed cell, 3 runs (3×3×3 k-mesh): from 96 s (47 atoms, 5 steps) to 2.9 min (47 atoms, 6 steps) on 16 vCPUs (AMD EPYC), summing to 6.8 min.", "r²SCAN single point, 7 runs: from 46 s (8 atoms, 900 k-points) to 5.1 min (47 atoms, 150 k-points) on 16 vCPUs (AMD EPYC), summing to 17 min.", "r²SCAN single point (8 atoms, 162 k-points): 24 s on 4 vCPUs (AMD EPYC).", "Together these used 6.7 vCPU-hours.", "Its runs, timed or not, include those on the perfect crystal, but not any shared ones behind its element's energy."]}}